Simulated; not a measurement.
{"series": "Core levels after a step on bare monoclinic ZrO₂(-111): HfCl₄ loses one Cl after another, the first as it arrives from the gas", "what_changes": "the number of ligands already lost", "about": "These values are gathered from the members' own records, and the series may have further members that aren't given here. A pair of members is compared in the methods that have both. The methods disagree on it if two put it in opposite orders, each by more than any stated margin, and it's otherwise too close to tell if one is within that margin. Signs are counted likewise. A percentage is null where the mean size is within the margin. Agreement between methods doesn't show that they're right.", "quantities": [{"quantity": "Hf 4f7/2 binding energy from the clean face's vacuum level, in eV", "methods_and_checks": ["Plane-wave PAW DFT in VASP 6.6.1, as the difference of total energies with and without a core hole, corrected on a surface for the hole's periodic images. Each functional takes the same structure, which r²SCAN+rVV10 in our DFT code relaxed, mostly from a learned potential's proposal. Each element's binding energies are tied to one measured line, so the functionals' agreement on their size shows little, and it's their changes between members that test them. The runs have a frozen core, and on our test molecules r²SCAN's 2p shifts of Al, Si, P and S were on average 6 to 7% larger than all-electron PySCF's, by up to 0.6 eV, and some metals' were off by as large a share or more. A small shift whose initial- and final-state parts nearly cancel can be off by a larger one. A member with unlike atoms of an element gives the sort that its note names. Unless the quantity names an element, that atom can be of another element from one member to the next, as the one that binds comes first. Outside metals each face has its own zero, its vacuum level, so a change of binding energy between faces includes that of their potentials, and spectra wouldn't show it as it stands. Members can differ in their site and coverage, and their own records have the known errors."], "members": [{"member": "0", "note": "4f7/2 of Hf in Cl3Hf, bonded to 3 Cl, and to 2 O of the surface; its sort is unchecked against measurements", "r²SCAN": 22.11, "HSE06": 22.15, "PBEsol": 21.74}, {"member": "1", "note": "4f7/2 of Hf in Cl2Hf, bonded to 2 Cl, and to 3 O of the surface; its sort is unchecked against measurements", "r²SCAN": 21.92, "HSE06": 21.96, "PBEsol": 21.58}], "agreement": {"margin": 0.1, "all methods": {"on_each_member's_sign": {"agree": 2, "disagree": 0}, "on_each_pair's_order": {"agree": 1, "disagree": 0}}, "HSE06 against r²SCAN": {"on_each_member's_sign": {"agree": 2, "disagree": 0}, "on_each_pair's_order": {"agree": 1, "disagree": 0}, "mean_difference": 0.04, "mean_absolute_difference_as_percent_of_the_mean_size": 0.2, "mean_absolute_difference_in_changes_between_members_as_percent_of_their_mean_size": 0.0}, "PBEsol against r²SCAN": {"on_each_member's_sign": {"agree": 2, "disagree": 0}, "on_each_pair's_order": {"agree": 1, "disagree": 0}, "mean_difference": -0.355, "mean_absolute_difference_as_percent_of_the_mean_size": 1.6, "mean_absolute_difference_in_changes_between_members_as_percent_of_their_mean_size": 15.8}}}, {"quantity": "Cl 2p3/2 binding energy from the clean face's vacuum level, in eV", "methods_and_checks": ["Plane-wave PAW DFT in VASP 6.6.1, as the difference of total energies with and without a core hole, corrected on a surface for the hole's periodic images. Each functional takes the same structure, which r²SCAN+rVV10 in our DFT code relaxed, mostly from a learned potential's proposal. Each element's binding energies are tied to one measured line, so the functionals' agreement on their size shows little, and it's their changes between members that test them. The runs have a frozen core, and on our test molecules r²SCAN's 2p shifts of Al, Si, P and S were on average 6 to 7% larger than all-electron PySCF's, by up to 0.6 eV, and some metals' were off by as large a share or more. A small shift whose initial- and final-state parts nearly cancel can be off by a larger one. A member with unlike atoms of an element gives the sort that its note names. Unless the quantity names an element, that atom can be of another element from one member to the next, as the one that binds comes first. Outside metals each face has its own zero, its vacuum level, so a change of binding energy between faces includes that of their potentials, and spectra wouldn't show it as it stands. Members can differ in their site and coverage, and their own records have the known errors."], "members": [{"member": "0", "note": "2p3/2 of Cl, bonded to 2 Zr of the surface; its sort is unchecked against measurements", "r²SCAN": 203.16, "HSE06": 203.18, "PBEsol": 203.24}, {"member": "1", "note": "2p3/2 of Cl, bonded to 2 Zr of the surface; its sort is unchecked against measurements", "r²SCAN": 203.17, "HSE06": 203.2, "PBEsol": 203.24}], "agreement": {"margin": 0.1, "all methods": {"on_each_member's_sign": {"agree": 2, "disagree": 0}, "on_each_pair's_order": {"agree": 0, "disagree": 0, "too_close_to_tell": 1}}, "HSE06 against r²SCAN": {"on_each_member's_sign": {"agree": 2, "disagree": 0}, "on_each_pair's_order": {"agree": 0, "disagree": 0, "too_close_to_tell": 1}, "mean_difference": 0.025, "mean_absolute_difference_as_percent_of_the_mean_size": 0.0, "mean_absolute_difference_in_changes_between_members_as_percent_of_their_mean_size": null}, "PBEsol against r²SCAN": {"on_each_member's_sign": {"agree": 2, "disagree": 0}, "on_each_pair's_order": {"agree": 0, "disagree": 0, "too_close_to_tell": 1}, "mean_difference": 0.075, "mean_absolute_difference_as_percent_of_the_mean_size": 0.0, "mean_absolute_difference_in_changes_between_members_as_percent_of_their_mean_size": null}}}, {"quantity": "shift from the substrate's own line, of a surface atom that the species has changed, in eV", "methods_and_checks": ["Plane-wave PAW DFT in VASP 6.6.1, as the difference of total energies with and without a core hole, corrected on a surface for the hole's periodic images. Each functional takes the same structure, which r²SCAN+rVV10 in our DFT code relaxed, mostly from a learned potential's proposal. Each element's binding energies are tied to one measured line, so the functionals' agreement on their size shows little, and it's their changes between members that test them. The runs have a frozen core, and on our test molecules r²SCAN's 2p shifts of Al, Si, P and S were on average 6 to 7% larger than all-electron PySCF's, by up to 0.6 eV, and some metals' were off by as large a share or more. A small shift whose initial- and final-state parts nearly cancel can be off by a larger one. A member with unlike atoms of an element gives the sort that its note names. Unless the quantity names an element, that atom can be of another element from one member to the next, as the one that binds comes first. Outside metals each face has its own zero, its vacuum level, so a change of binding energy between faces includes that of their potentials, and spectra wouldn't show it as it stands. Members can differ in their site and coverage, and their own records have the known errors."], "members": [{"member": "0", "note": "3d5/2 of surface Zr bonded to 6 O, and to Cl of the species; its sort is unchecked against measurements", "r²SCAN": 0.16, "HSE06": 0.18, "PBEsol": 0.13}, {"member": "1", "note": "3d5/2 of surface Zr bonded to 6 O, and to Cl of the species; its sort is unchecked against measurements", "r²SCAN": 0.18, "HSE06": 0.21, "PBEsol": 0.15}], "agreement": {"margin": 0.1, "all methods": {"on_each_member's_sign": {"agree": 2, "disagree": 0}, "on_each_pair's_order": {"agree": 0, "disagree": 0, "too_close_to_tell": 1}}, "HSE06 against r²SCAN": {"on_each_member's_sign": {"agree": 2, "disagree": 0}, "on_each_pair's_order": {"agree": 0, "disagree": 0, "too_close_to_tell": 1}, "mean_difference": 0.025, "mean_absolute_difference_as_percent_of_the_mean_size": 14.7, "mean_absolute_difference_in_changes_between_members_as_percent_of_their_mean_size": null}, "PBEsol against r²SCAN": {"on_each_member's_sign": {"agree": 2, "disagree": 0}, "on_each_pair's_order": {"agree": 0, "disagree": 0, "too_close_to_tell": 1}, "mean_difference": -0.03, "mean_absolute_difference_as_percent_of_the_mean_size": 17.6, "mean_absolute_difference_in_changes_between_members_as_percent_of_their_mean_size": null}}}]}